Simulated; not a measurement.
{"formula": "NbBr4", "space_group": "C2/m", "property": "electric field gradients and quadrupole couplings", "method": {"name": "r²SCAN+rVV10", "program": "dft", "known_error": "In our tests on 74 crystals, 83 quadrupole couplings of various elements lay typically 10% from the measured ones, and within 25% four times in five, though small ones can be far off."}, "notes": ["The gradients are for atoms at rest. Vzz is the tensor's principal value of largest size. A coupling is the size of eQVzz/h, for the isotope's tabulated quadrupole moment Q (Stone, IAEA, INDC(NDS)-0833, 2021). A site's number counts its element's sites in the structure's order."], "caution": "The crystal's structure or ground state is in some doubt; see the notes after the results.", "values": {"sites": {"Nb": {"Vzz_1e21_V_per_m2": 1.19, "asymmetry": 0.18, "isotope": "93Nb", "quadrupole_coupling_size_MHz": 9.24, "highest_NQR_line_MHz": 1.54}, "Br1": {"Vzz_1e21_V_per_m2": -18.5, "asymmetry": 0.04, "Vzz_axis": "at 90° to its shortest bond (to Nb)", "isotope": "79Br", "quadrupole_coupling_size_MHz": 138, "highest_NQR_line_MHz": 69.0}, "Br2": {"Vzz_1e21_V_per_m2": -25.0, "asymmetry": 0.47, "Vzz_axis": "at 90° to its shortest bond (to Nb)", "isotope": "79Br", "quadrupole_coupling_size_MHz": 187, "highest_NQR_line_MHz": 96.8}, "Br3": {"Vzz_1e21_V_per_m2": 11.8, "asymmetry": 0.27, "Vzz_axis": "towards a neighbouring Nb", "isotope": "79Br", "quadrupole_coupling_size_MHz": 87.7, "highest_NQR_line_MHz": 44.4}}}, "structure": {"cell": {"a": 12.381, "b": 7.158, "c": 8.668, "beta": 131.66}, "sites": [["Nb", "4g", 0, 0.2161, 0], ["Br", "4i", 0.2196, 0, 0.1794], ["Br", "4i", 0.3091, 0, 0.8431], ["Br", "8j", 0.0329, 0.2449, 0.3129]], "relaxed_in": "r²SCAN+rVV10", "starting_structure": "a measured one from the Crystallography Open Database"}, "ground_state": {"method": "r²SCAN+rVV10", "program": "dft", "energy_above_hull_meV_per_atom": 0, "magnetic_order": "none"}, "notes_on_the_results": {"notes": ["By Löwdin's projections, Br1's p orbital along the axis of Vzz holds 1.80 electrons, and the two across it 1.66 each on average; Br2's p orbital along the axis of Vzz holds 1.89 electrons, and the two across it 1.70 each on average; Br3's p orbital along the axis of Vzz holds 1.68 electrons, and the two across it 1.79 each on average. These counts move charge from anions to cations, so they compare only between sites with like neighbours, and to about 0.03 electron. In our tests an imbalance of under 0.2 electron followed the gradient poorly.", "The remaining notes are on the crystal's structure and ground state.", "At its size, the gap in r²SCAN+rVV10 is typically 20 to 40% too narrow, by our tests, and can be under half the real one."]}, "run_times": {"this_property": ["r²SCAN+rVV10 single point with electric field gradients (10 atoms, 135 k-points): 8 s on 16 vCPUs (AMD EPYC).", "r²SCAN+rVV10 single point (10 atoms, 135 k-points): 9 s on 16 vCPUs (AMD EPYC).", "Together these used 4.5 vCPU-minutes."]}}